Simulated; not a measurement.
{"formula": "MgGeN2", "space_group": "I-42d", "property": "point defect", "of": {"defect": "Ge vacancy"}, "method": {"name": "r²SCAN supercell at one k-point, searched from several starting structures in PBEsol, corrected for its size, and set against HSE06's band edges", "program": "VASP 6.6.1, with our DFT code for the band edges and the permittivity, and pydefect 0.10.1 for the correction"}, "notes": ["Charges from +4 to −4 were calculated, in a supercell of 80 atoms whose images lie 9.8 Å apart. There, at one mean-value k-point, away from Γ, VASP relaxed 57 defect structures with PBEsol, and then, with r²SCAN, the best at each charge that the defect held. A relaxation stops, often at its first step in the second functional, once it is predicted to gain under 4 meV more in the first or 8 meV in the second, and that gain is counted. One that runs out of steps may have up to 50 meV left. The size correction (after Kumagai and Oba) uses a static permittivity of 8.3 to 9.7 by axis.", "The remaining notes are on the crystal's structure and ground state.", "The gap in r²SCAN is typically 20 to 30% too narrow, by our tests."], "caution": "Some of these results are doubtful; see the notes after them.", "values": {"host_band_gap_eV": 3.96, "stable_charges": null, "transition_levels": [{"charges": "+4/+3", "above_valence_band_eV": 0.35, "below_conduction_band_eV": 3.6}, {"charges": "+3/+2", "above_valence_band_eV": 0.77, "below_conduction_band_eV": 3.19}, {"charges": "+2/+1", "above_valence_band_eV": 1.4, "below_conduction_band_eV": 2.56}, {"charges": "+1/0", "above_valence_band_eV": 2.24, "below_conduction_band_eV": 1.72}, {"charges": "0/-1", "above_valence_band_eV": 2.61, "below_conduction_band_eV": 1.35}, {"charges": "-1/-2", "above_valence_band_eV": null, "below_conduction_band_eV": null}, {"charges": "-2/-3", "above_valence_band_eV": null, "below_conduction_band_eV": null}, {"charges": "-3/-4", "above_valence_band_eV": 3.85, "below_conduction_band_eV": 0.11}], "formation_energy_with_fermi_level_at_valence_band_top_eV": {"+4": 3.06, "+3": 3.41, "+2": 4.18, "+1": 5.58, "0": 7.82, "-1": 10.43, "-2": null, "-3": 16.69, "-4": 20.54}, "formation_energy_with_fermi_level_in_mid_gap_eV": 7.56, "growth_for_these_energies": {"chemical_potentials_from_elements_at_0_K_eV": {"Ge": 0.0}, "in_equilibrium_with": ["elemental Ge", "solid Mg₃N₂ from the Materials Project"]}, "unpaired_electrons": {"+4": 0, "+3": 1, "+2": 0, "+1": 1, "0": 0, "-1": 1, "-2": 0, "-3": 1, "-4": 0}, "capture_of_a_carrier": {"charge_before": 0, "captures": "hole", "zero_phonon_line_eV": 2.24, "relaxation_energy_eV": 1.04, "mean_phonon_energy_meV": 40, "huang_rhys_factor": 26.1, "classical_barrier_to_nonradiative_capture_eV": 0.35, "emission_peak_if_radiative_eV": 1.2, "emission_width_at_300_K_eV": 0.6}}, "structure": {"cell": {"a": 4.681, "c": 8.559}, "sites": [["Mg", "4a", 0, 0, 0], ["Ge", "4b", 0, 0, 0.5], ["N", "8d", 0.2889, 0.25, 0.125]], "relaxed_in": "r²SCAN", "starting_structure": "a calculated one from the Alexandria database"}, "ground_state": {"method": "r²SCAN", "program": "our DFT code", "energy_above_hull_meV_per_atom": 27, "magnetic_order": "none"}, "notes_on_the_results": {"notes": ["Aligned by the mean electrostatic potential, HSE06's valence-band top lies 0.58 eV below r²SCAN's, and its conduction-band bottom 0.17 eV above r²SCAN's, whose gap is 3.21 eV with the supercell's settings. Unless it is said below, a deep level stays put while those edges move, so its depth changes by that edge's shift.", "At a charge of −4, its 4 nearest N (at first 1.87 Å away) move about 0.25 Å outwards. At a charge of −3, with one unpaired electron and 63% of the atoms' spin on two N, its 4 nearest N (at first 1.87 Å away) move about 0.25 Å outwards. At a charge of −1, with one unpaired electron and 62% of the atoms' spin on one N, one N atom nearby moves 2.0 Å, into the empty site, and then has 2 N at 1.41 to 1.44 Å. At a charge of 0, one N atom nearby moves 2.2 Å, into the empty site, and then has 2 N at 1.34 Å. At a charge of +1, with one unpaired electron and 53% of the atoms' spin on one N, one N atom nearby moves 2.3 Å, into the empty site, and then has 3 N at 1.43 Å.", "By these energies the crystal can't form from N₂ at 1000 K and 1 bar (−1.03 eV for N), so the growth that needs the least of that gas is taken, whether or not it is the best.", "At a charge of 0 the defect can capture a hole from the valence-band top, which frees 2.24 eV. The atoms then move, by 6.1 amu^½ Å in mass-weighted distance, and give 1.04 eV to phonons, so the emission peaks at 1.20 eV. Of that relaxation, 0.16 eV is the correction for the cell's size, mostly for the ions' polarisation beyond it. The motion and its forces are only those within the cell. By the forces that set off that motion, the phonons' mean energy is 40 meV, and so the Huang–Rhys factor is 26. That makes the band 0.48 eV wide at half its height in the cold, and 0.60 eV at 300 K. The two states' parabolas cross 0.35 eV up, which is the classical barrier to capture without light. Any error in HSE06's gap passes into these energies. Stiff modes rule the phonons' mean energy, so the Huang–Rhys factor is a lower bound. In our tests in GaN, this method's emission peaks were 0.15 to 0.9 eV too low.", "At a charge of −2 or above, the vacancy's holes can bond the anions around it in many ways. So further starting structures brought those anions together, or moved one towards the empty site. The most promising new structures, if any, were also relaxed in r²SCAN, and count where it finds them clearly lower. A still lower one isn't ruled out. That near the conduction-band bottom, and at so high a charge, (−3/−4) may not lie in the gap at all, given the error of the correction for the cell's size.", "The closed shell at a charge of −2 came out unstable beside a stable open one, from whose structure it wasn't started. So a lower form or spin of it may have been missed, and its energy and levels aren't settled. With the Fermi level at the conduction-band bottom, Mg on Ge's site and a distant vacancy of Mg together cost 4.2 eV less, so there this vacancy may turn into such a pair.", "These numbers aren't settled, and are only for information. The charges that came out stable are +4, +3, +2, +1, 0, −1, −3 and −4. With the Fermi level at the valence-band top, the formation energy came out at 14.12 eV at a charge of −2. Counted from the valence-band top, the runs put the level (−1/−3) at 3.13 eV.", "The size correction reaches 4.4 eV, so the energy at a charge of +4, −3 and −4 is less sure. The level (+4/+3) lies inside r²SCAN's own valence band, and would leave the gap if it moved with that edge to HSE06's. The level (−3/−4) lies inside r²SCAN's own conduction band, and would leave the gap if it moved with that edge to HSE06's. Its structure at a charge of +4, +3, +2 and −2 isn't described here, and may differ by bonds that are broken or made. At a charge of +1 it has in effect become N on Ge's site beside a vacancy of N. No barrier to that change was calculated, so a plain vacancy may persist, with other levels. Only the nearest neighbours are listed, so longer bonds may be left out. HSE06 often makes so wide a gap too narrow, by a few tenths of an eV or, in the widest, by over 2 eV, so levels may lie further from one edge or both than is given, and one just inside the true gap may be missed. The edges' error also passes into the formation energies of charged states, and of those with a shallow or localised carrier.", "The remaining notes are on the crystal's structure and ground state.", "The crystal lies 27 meV per atom above another structure of this formula, one from the Materials Project in space group Pna2_1."], "on_the_method": {"known_error": "This sort of defect wasn't checked systematically, but donors' levels deeper than 0.1 eV were 0.4 eV from measured ones on average, and anion vacancies' 0.6 eV; formation energies were 0.5 eV off for Schottky and Frenkel pairs, nearly all in halides, and a like calculation of neutral oxygen vacancies was 0.8 eV off."}}, "run_times": {"this_property": ["Our DFT code, r²SCAN single point (8 atoms, 5×5×5 k-mesh): 5 s on 4 vCPUs (AMD EPYC).", "Our DFT code, HSE06 single point with band energies (8 atoms, 75 k-points, bands at 2 k-points): 18 s on 16 vCPUs (AMD EPYC).", "Our DFT code, r²SCAN single point with band energies (8 atoms, 6×6×6 k-mesh, bands at 4 k-points): 6 s on 4 vCPUs (AMD EPYC).", "Our DFT code, r²SCAN DFPT Γ-point phonons, permittivity and Born charges with their ground state (8 atoms, 5×5×5 k-mesh, further k-points of its own for the field's response): 35 s on 4 vCPUs (AMD EPYC).", "pydefect, finite-size charge corrections, 56 runs: 2 to 4 s each on 4 vCPUs, summing to 2.0 min.", "Its runs, timed or not, include those on the perfect crystal, and any on an element, but not those behind its hull of competing phases."]}}